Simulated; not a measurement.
{"formula": "CsGeCl3", "space_group": "R3m", "property": "an insulator's quasiparticle gap, as photoemission measures it", "method": {"name": "G₀W₀, starting from the crystal as relaxed in r²SCAN+rVV10", "program": "dft", "settings": {"start": "HSE06"}, "as_run": ["G₀W₀ from HSE06, by the DFT code, on the structure that r²SCAN+rVV10 relaxed in the DFT code, with the screening's full dependence on frequency and without spin–orbit coupling or phonons."], "by_quantity": ["band gap, least direct gap: G₀W₀ from HSE06"], "in_general": "One step of many-body perturbation theory corrects a starting functional's band edges for screened exchange and correlation. Excitons, phonons and spin–orbit coupling, which usually lower absorption edges, are left out. Started from r²SCAN it averaged 0.1 eV above 24 simple solids' measured gaps, and started from HSE06 0.3, scattering by 0.2. From r²SCAN, shallow filled d levels left gaps too narrow, by 1.4 eV in CuCl and 0.5 in ZnO, probably partly because our basis is incomplete. The DFT code calculates the quasiparticle levels. Our own scripts extrapolate them in plane waves and k-points, interpolate the corrections onto the crystal's denser bands, and for heavy atoms may estimate spin–orbit coupling from its effect in r²SCAN."}, "notes": ["G₀W₀ from HSE06, by the DFT code, on the structure that r²SCAN+rVV10 relaxed in the DFT code, with the screening's full dependence on frequency and without spin–orbit coupling or phonons."], "structure": {"cell": {"a": 7.573, "c": 9.294}, "sites": [["Cs", "3a", 0, 0, 0], ["Ge", "3a", 0, 0, 0.4859], ["Cl", "9b", 0.1534, 0.8466, 0.3485]], "relaxed_in": "r²SCAN+rVV10", "starting_structure": "a calculated one from the Materials Project"}, "values": {"band_gap_by_G₀W₀_from_HSE06_in_eV": 3.53, "least_direct_gap_by_G₀W₀_from_HSE06_in_eV": 3.53, "excess_of_the_least_direct_gap_over_the_band_gap_by_G₀W₀_from_HSE06_in_eV": 0}, "notes_on_the_results": {"notes": ["Band gap by G₀W₀: 3.53 eV, direct, at the zone-boundary point k = (0, 0, 1.5). Here k is in the reciprocal axes of the conventional cell.", "In HSE06, G₀W₀'s two edge states lie 2.44 eV apart. With bare exact exchange in place of HSE06's exchange and correlation they would lie 7.2 eV apart, so screening takes back 3.7 eV. The quasiparticles' weights Z are 0.80 at the top and 0.81 at the bottom.", "Convergence: 80 k-points, with the screening and the empty bands cut off at 100 eV, give an unconverged 3.31 eV. Extrapolating the mesh, from 32 and 80 points, changes that by +0.01 eV. Extrapolating the basis, by runs with harder PAW files and cutoffs of up to 400 eV on a coarser mesh, from r²SCAN, and by a remainder that is fitted to higher cutoffs in small cells, changes it by +0.22 eV. The numerical error is about ±0.10 eV, mostly from carrying the basis's effect from the coarser mesh to the edge states.", "Spin–orbit coupling narrows r²SCAN's gap by 0.09 eV."], "on_the_method": {"caveats": ["The numerical error is about ±0.10 eV, mostly from carrying the basis's effect from the coarser mesh to the edge states."], "uncertainty_of_the_calculation": {"band gap": "0.1 eV"}}}, "run_times": {"this_calculation": ["G₀W₀@HSE06 quasiparticle energies with their ground state, 2 runs (5 atoms, 371 bands, 100 eV screening cutoff): 20 s (16 k-points) and 31 s (32 k-points) on 4 vCPUs (AMD EPYC).", "G₀W₀@HSE06 quasiparticle energies with their ground state (5 atoms, 80 k-points, 371 bands, 100 eV screening cutoff): 50 s on 16 vCPUs (Intel Xeon).", "G₀W₀@r²SCAN quasiparticle energies with their ground state, 3 runs (5 atoms, 2 k-points): from 4 s (371 bands, 100 eV screening cutoff) to 31 s (1,487 bands, 260 eV screening cutoff) on 4 vCPUs (AMD EPYC), summing to 48 s.", "G₀W₀@r²SCAN quasiparticle energies with their ground state (5 atoms, 2 k-points, 2,817 bands, 400 eV screening cutoff): 44 s on 16 vCPUs (Intel Xeon).", "r²SCAN+rVV10 single point with band energies (5 atoms, 54 k-points, bands at 10 k-points): 4 s on 4 vCPUs (AMD EPYC).", "r²SCAN single point, 2 runs (5 atoms): 6 s (54 k-points) and 9 s (256 k-points) on 4 vCPUs (AMD EPYC).", "r²SCAN single point with band energies, 3 runs (5 atoms, 54 k-points): from 3 s (bands at 2 k-points) to 9 s (bands at 69 k-points) on 4 vCPUs (AMD EPYC), summing to 19 s.", "r²SCAN+SOC single point with band energies (5 atoms, 54 k-points, with a search for the band edges over many further k-points): 11 s on 16 vCPUs (Intel Xeon).", "Together these used 37 vCPU-minutes."]}}